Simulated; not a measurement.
{"formula": "Co6Ga5", "space_group": "C2/m", "property": "electric field gradients and quadrupole couplings", "method": {"name": "r²SCAN", "program": "dft", "known_error": "In our tests on 74 crystals, none a known magnet or with a U, 83 quadrupole couplings lay typically 10% from the measured ones, but small ones can be far off, and in four salts with nearly degenerate d orbitals Fe's Mössbauer splittings were mostly 1.6 to 3 times too large."}, "notes": ["The gradients are for atoms at rest. Vzz is the tensor's principal value of largest size. A coupling is the size of eQVzz/h, for the isotope's tabulated quadrupole moment Q (Stone, IAEA, INDC(NDS)-0833, 2021). A site's number counts its element's sites in the structure's order.", "The gradients are those of the magnetic state, whose order, uneven filling of the orbitals or slight distortion can give a site a gradient or an asymmetry that the structure's symmetry forbids. Where it makes a site's atoms differ, the largest is given. An NQR line leaves out the hyperfine field of that order, which would split it.", "The remaining notes are on the crystal's structure and ground state.", "r²SCAN puts the magnetic metals Cr, Fe and Co too low in energy beside many of their compounds, so one that has been made can seem unstable, most of all where that element is among its competing phases.", "r²SCAN can give a metal moments that are too large, or that the real one lacks, and can choose the wrong order."], "caution": "Some of these results are doubtful; see the notes after them.", "structure": {"cell": {"a": 9.758, "b": 7.954, "c": 7.541, "beta": 109.75}, "sites": [["Co", "4e", 0.25, 0.25, 0], ["Co", "4g", 0, 0.2375, 0], ["Co", "4i", 0.0868, 0, 0.7983], ["Co", "4i", 0.3743, 0, 0.486], ["Co", "8j", 0.2187, 0.2598, 0.3259], ["Ga", "4i", 0.1312, 0, 0.4954], ["Ga", "4i", 0.1658, 0, 0.1448], ["Ga", "4i", 0.3578, 0, 0.8913], ["Ga", "8j", 0.0417, 0.3004, 0.7051]], "relaxed_in": "r²SCAN", "starting_structure": "a guess, made by putting other elements into another crystal's structure, and relaxing or resizing it with learned potentials"}, "values": {"sites": {"Co1": {"Vzz_1e21_V_per_m2": -6.63, "asymmetry": 0.44, "isotope": "59Co", "quadrupole_coupling_size_MHz": 67.3, "highest_NQR_line_MHz": 14.1}, "Co2": {"Vzz_1e21_V_per_m2": -3.34, "asymmetry": 0.48, "isotope": "59Co", "quadrupole_coupling_size_MHz": 33.9, "highest_NQR_line_MHz": 7.09}, "Co3": {"Vzz_1e21_V_per_m2": -3.83, "asymmetry": 0.12, "isotope": "59Co", "quadrupole_coupling_size_MHz": 38.9, "highest_NQR_line_MHz": 8.33}, "Co4": {"Vzz_1e21_V_per_m2": 1.91, "asymmetry": 0.03, "isotope": "59Co", "quadrupole_coupling_size_MHz": 19.4, "highest_NQR_line_MHz": 4.16}, "Co5": {"Vzz_1e21_V_per_m2": 3.29, "asymmetry": 0.37, "isotope": "59Co", "quadrupole_coupling_size_MHz": 33.4, "highest_NQR_line_MHz": 7.06}, "Ga1": {"Vzz_1e21_V_per_m2": 5.24, "asymmetry": 0.9, "Vzz_axis": "along b", "isotope": "69Ga", "quadrupole_coupling_size_MHz": 21.7, "highest_NQR_line_MHz": 12.2}, "Ga2": {"Vzz_1e21_V_per_m2": 7.79, "asymmetry": 0.91, "Vzz_axis": "towards a neighbouring Co", "isotope": "69Ga", "quadrupole_coupling_size_MHz": 32.2, "highest_NQR_line_MHz": 18.2}, "Ga3": {"Vzz_1e21_V_per_m2": -10.2, "asymmetry": 0.92, "Vzz_axis": "along b", "isotope": "69Ga", "quadrupole_coupling_size_MHz": 42.0, "highest_NQR_line_MHz": 23.8}, "Ga4": {"Vzz_1e21_V_per_m2": 11.6, "asymmetry": 0.42, "Vzz_axis": "at 67° to its shortest bond (to Co)", "isotope": "69Ga", "quadrupole_coupling_size_MHz": 48.1, "highest_NQR_line_MHz": 24.8}}}, "ground_state": {"method": "r²SCAN", "program": "dft", "energy_above_hull_meV_per_atom": 47, "magnetic_order": "ferromagnetic"}, "notes_on_the_results": {"notes": ["By Löwdin's projections, Ga2's p orbital along the axis of Vzz holds 0.75 electrons, and the two across it 0.92 each on average; Ga3's p orbital along the axis of Vzz holds 0.98 electrons, and the two across it 0.73 each on average; Ga4's p orbital along the axis of Vzz holds 0.62 electrons, and the two across it 0.90 each on average. These counts move charge from anions to cations, so they compare only between sites with like neighbours, and to about 0.03 electron. In our tests such counts followed large changes of a gradient, but not always those of about 10%.", "At Co1, Co2, Co3, Co4 and Co5, a coarser mesh of k-points may change the gradient by up to a quarter, or by 0.04 × 10²¹ V/m² where it is small.", "Where the asymmetry is near 1, Vzz's sign and axis say little."]}, "run_times": {"this_property": ["r²SCAN single point with electric field gradients, 2 runs (22 atoms, spin-polarised): 3.2 min (384 k-points) and 6.6 min (700 k-points) on 16 vCPUs (AMD EPYC).", "r²SCAN single point (22 atoms, 384 k-points, spin-polarised): 4.2 min on 16 vCPUs (AMD EPYC).", "Together these used 3.7 vCPU-hours."]}}